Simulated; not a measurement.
{"stack_from_the_bottom_up": "B2 RuSi(110) | 7 atomic planes of N-terminated TiN(111) | B2 RuSi(110)", "subject": "The electrical resistance and the adhesion of a thin crystalline layer between two conductors, as at the floor of a via in a chip's wiring.", "series": ["Conductors on both sides of 7 atomic planes of N-terminated TiN(111) (what changes is the conductor, and with it the match of the lattices)", "Liners between two crystals of B2 RuSi(110) (what changes is the liner, which is one sheet, a film of about 1 nm, or a few such films)"], "method": {"structure": "Plane-wave PAW r²SCAN in our DFT code, at 0 K, with a smooth cutoff centred on 510 eV and no spin–orbit coupling. The slab has 211 atoms and 84 Å², with vacuum beyond it and a dipole correction. Its crystals share one plane lattice, at which each bulk was relaxed along the normal. Each lead's outer planes keep that bulk's spacing, and the upper ones move as one block. The rest was relaxed with 10 k-points in the plane and 0.2 eV of Gaussian smearing, without spin.", "search": "The learned potentials PET-MAD-XS and PET-MAD proposed forms, in 765 relaxations and short anneals. Those varied each crystal's translation and twin, and the number of each lead's atoms at its face (by whole formula units), which come from or go to its bulk. 2 of 2 independent searches ended within 0.01 J/m² of PET-MAD's lowest. r²SCAN relaxed 7 forms, and the lowest that kept both leads' crystals whole is given, whose start PET-MAD had put 0.07 J/m² over its own. The faces, their terminations and orientation, and the repeat were chosen, and not searched. The interfaces were kept sharp, so mixing and reaction weren't tried.", "resistance": "Landauer transmission at zero bias between two semi-infinite perfect crystals, from plane-wave PAW DFT in our DFT code, in r²SCAN, PBEsol and LAK (the meta-GGA of Lebeda, Aschebrock and Kümmel), all on one structure. The junction's potential comes from a slab of 351 atoms, with about 15 Å or more of each crystal, k-points that span 38 Å or more, a Gaussian smearing of 0.1 eV and no search for lower electronic states. Each crystal's potential comes from a bulk run of its own. The plane waves fade out smoothly around 510 eV in r²SCAN, 480 eV in PBEsol and 570 eV in LAK. The conductance per area, G, is averaged over the electrons' energies at 300 K, with the atoms at rest, and is summed over 56 inequivalent k-points in r²SCAN, on a fixed mesh of 18×6. With G₁ and G₂ the perfect crystals' ballistic conductances, the specific resistance is 1/G − (1/G₁ + 1/G₂)/2, a formula that takes the arriving electrons' directions to be randomised. 1 fΩ m² is 10⁻¹⁵ Ω m².", "adhesion": "The work of adhesion parts two materials. A bare lead is left with a perfect, pure face, for which any atoms come from or go to its bulk, and a film stays on its other side. Each half keeps the stack's plane lattice, and was shaken and relaxed by r²SCAN, with no search for reconstructions. The energies are single points with 22 k-points and 0.15 eV of smearing, extrapolated to none, each with a search for lower electronic states, which tries other magnetic orders in r²SCAN only. PBEsol and RPBE use r²SCAN's structures, scaled evenly to their own mean volume of the two leads."}, "checks_and_errors": {"resistance": "This method missed its lab check. On sharp joins of 27 pairs of elemental metals, the main method differed from the resistances measured in cold, mostly sputtered multilayers by a factor of 1.8 on average, with 16 too high, and several off by over threefold. A magnet counted by a quarter of the sum of its two spins' resistances. Without the 4 pairs that mix most in those samples the mean factor was 1.6. Where two pairs' measurements differ by over 75%, it ordered them rightly 83% of the time. Through a layer of h-BN it was many orders of magnitude under the one measurement, whose transferred sheet may not have been in clean contact. We found no usable measurement for a conducting liner, a residue or a compound's join. As a second code, SIESTA with TBtrans repeated 88 of our smaller junctions in PBEsol, on the same structures and by the same formula. Of those, 53 had a liner or residue, and 81 were drawn at random. It gave no result on 2 more. It hadn't finished 2 more. Our DFT code's whole resistance differed from SIESTA's by a median 1.9%, and by at most 17%.", "adhesion": "Works of adhesion missed our lab check, on 12 similar pairs, nearly all with Cu. Clean cells at 0 K differed from the measurements, most of which were made hot, by 99% of their size on average (10 too high).", "our_tests_of_these_stacks": "In 12 stacks, longer leads with refined k-points moved the resistance by under 4%, but by 9% through graphene. In eight, denser k-points moved the work by under 1%. Relaxing 4 Å more of each lead moved the work by up to 3%, and the resistance by up to 4% in six joins and by 5, 9 and 21% through three crystalline films. In 11 such stacks drawn at random, a search of twice the effort from another seed found a form over 0.01 J/m² lower once, by 0.08 J/m². The match matters more: Mo(001) | TiN(001) | Mo(001) had about three times the resistance and twice the adhesion with Mo[100] along TiN[110], atom for atom, as with their cube axes aligned, at 8:9 cells. ", "limits": "The film has no vacancies or grain boundaries, and its atoms are at rest, so it lacks a real film's own resistivity, and its resistance needn't rise with its thickness. A real liner is often amorphous, off its formula or oxidised. A small repeat has no widely spaced misfit dislocations, and fixes the crystals' orientation and strain."}, "layers_in_r²SCAN": {"lower RuSi": {"crystal": "CsCl type", "surface_cells": 7, "principal_strains_in_the_plane_percent": [1.3, -0.8], "strain_along_the_normal_percent": -0.1}, "TiN": {"crystal": "rock salt", "surface_cells": 11, "principal_strains_in_the_plane_percent": [1.7, -2.6], "height_from_its_lowest_atom_to_its_highest_A": 7.45, "mean_and_largest_distance_of_an_atom_from_its_crystal's_site_A": [0.13, 0.33], "least_angle_between_its_closest_rows_of_metal_or_Si_atoms_and_those_of_the_crystal_below_deg": 17}, "upper RuSi": {"crystal": "CsCl type", "surface_cells": 7, "principal_strains_in_the_plane_percent": [1.3, -0.8], "strain_along_the_normal_percent": -0.1, "least_angle_between_its_closest_rows_of_metal_or_Si_atoms_and_those_of_the_crystal_below_deg": 17}, "atoms_added_to_the_lower_and_the_upper_lead's_perfect_face": [-2, -4]}, "resistance": {"by_method": {"r²SCAN": {"specific_resistance_fOhm_m2": 7.94, "conductance_per_fOhm_m2": 0.09538, "perfect_crystal's_ballistic_conductance_per_fOhm_m2": 0.393, "percent_of_channels_reflected": 75.8, "change_in_the_resistance_on_every_other_k_point_percent": 3.9}, "PBEsol": {"specific_resistance_fOhm_m2": 6.84, "conductance_per_fOhm_m2": 0.1083, "perfect_crystal's_ballistic_conductance_per_fOhm_m2": 0.418, "percent_of_channels_reflected": 74.1, "change_in_the_resistance_on_every_other_k_point_percent": 0.6}, "LAK": {"specific_resistance_fOhm_m2": 8.43, "conductance_per_fOhm_m2": 0.09202, "perfect_crystal's_ballistic_conductance_per_fOhm_m2": 0.41, "percent_of_channels_reflected": 77.6, "program's_estimate_of_the_k_sum's_error_in_the_conductance_percent": 0.8}}, "range_across_methods_as_percent_of_their_mean": 20.6, "what_it_adds_to_a_via_of_10_by_10_nm_in_r²SCAN_ohm": 79.4}, "adhesion": {"lower RuSi | TiN": {"work_of_adhesion_J_m2": {"r²SCAN": 1.54, "PBEsol": 2.0, "RPBE": 0.96}, "work_functions_of_the_parted_faces_in_r²SCAN_eV": {"lower half": 4.95, "upper half": 6.84}}, "TiN | upper RuSi": {"work_of_adhesion_J_m2": {"r²SCAN": 1.56, "PBEsol": 1.93, "RPBE": 0.98}, "work_functions_of_the_parted_faces_in_r²SCAN_eV": {"lower half": 6.85, "upper half": 4.95}}}, "other_low_forms": [{"r²SCAN_energy_over_the_given_form_J_m2": 0.01, "atoms_added_to_the_lower_and_the_upper_lead's_perfect_face": [-2, -2], "r²SCAN_specific_resistance_fOhm_m2": 7.85}], "with_copper_for_comparison": {"Cu(111) | 7 atomic planes of N-terminated TiN(111) | Cu(111)": {"specific_resistance_fOhm_m2": {"r²SCAN": 2.62, "PBEsol": 2.2, "LAK": 2.89}, "work_of_adhesion_J_m2": {"r²SCAN": 1.85, "PBEsol": 2.19, "RPBE": 0.94}}}, "bonds_and_charges_in_r²SCAN": {"lower RuSi | TiN": {"spacing_of_the_two_first_layers_A": 1.79, "their_ranges_of_heights_A": [0.39, 0.31], "pairs_of_the_two_materials": {"Si-N": {"shortest_A": 1.73, "within_2.18_A": {"per_nm2": 7.1, "mean_A": 1.8}}, "Si-Ti": {"shortest_A": 2.97, "within_3.07_A": {"per_nm2": 2.4, "mean_A": 2.97}}, "Ru-N": {"shortest_A": 2.07, "within_2.59_A": {"per_nm2": 9.5, "mean_A": 2.23}}, "Ru-Ti": {"shortest_A": 2.83, "within_3.48_A": {"per_nm2": 10.7, "mean_A": 3.2}}}, "atoms_at_the_interface": {"lower RuSi": {"Si": {"atoms": 6, "mean_bader_charge_e": 1.24}, "Ru": {"atoms": 6, "mean_bader_charge_e": -0.45}}, "TiN": {"N": {"atoms": 11, "mean_bader_charge_e": -1.66}}}}, "TiN | upper RuSi": {"spacing_of_the_two_first_layers_A": 1.7, "their_ranges_of_heights_A": [0.39, 0.31], "pairs_of_the_two_materials": {"N-Si": {"shortest_A": 1.73, "within_2.18_A": {"per_nm2": 5.9, "mean_A": 1.75}}, "N-Ru": {"shortest_A": 2.03, "within_2.59_A": {"per_nm2": 10.7, "mean_A": 2.2}}, "Ti-Si": {"shortest_A": 2.99, "within_3.07_A": {"per_nm2": 2.4, "mean_A": 3.02}}, "Ti-Ru": {"shortest_A": 2.73, "within_3.48_A": {"per_nm2": 8.3, "mean_A": 3.07}}}, "atoms_at_the_interface": {"TiN": {"N": {"atoms": 11, "mean_bader_charge_e": -1.64}}, "upper RuSi": {"Si": {"atoms": 5, "mean_bader_charge_e": 1.38}, "Ru": {"atoms": 5, "mean_bader_charge_e": -0.29}}}}, "the leads' deeper relaxed planes": {"lower RuSi": {"Si": {"atoms": 14, "mean_bader_charge_e": 0.84}, "Ru": {"atoms": 14, "mean_bader_charge_e": -0.76}}, "upper RuSi": {"Si": {"atoms": 14, "mean_bader_charge_e": 0.82}, "Ru": {"atoms": 14, "mean_bader_charge_e": -0.81}}}, "net_bader_charge_e_per_nm2": {"lower RuSi": 7.2, "TiN": -14.1, "upper RuSi": 6.9}}, "structure": {"about": "The relaxed slab. Its first 28 atoms and its next 28 are perfect crystal, which the lower and the upper lead continue.", "cell_A": [[5.0922, 0.0, 0.0], [-1.9854, 16.5885, 0.0], [0.0, 0.0, 41.0]], "atoms_A": [["Ru", -0.91, 15.758, 8.559], ["Ru", 4.429, 1.54, 8.559], ["Ru", 2.69, 3.91, 8.559], ["Ru", 0.952, 6.279, 8.559], ["Ru", -0.787, 8.649, 8.559], ["Ru", 2.567, 11.019, 8.559], ["Ru", 0.829, 13.389, 8.559], ["Si", 1.636, 15.758, 8.559], ["Si", 1.883, 1.54, 8.559], ["Si", 0.144, 3.91, 8.559], ["Si", 3.498, 6.279, 8.559], ["Si", 1.759, 8.649, 8.559], ["Si", 0.021, 11.019, 8.559], ["Si", 3.375, 13.389, 8.559], ["Ru", 2.505, 14.574, 6.5], ["Ru", 2.752, 0.355, 6.5], ["Ru", 1.014, 2.725, 6.5], ["Ru", 4.367, 5.094, 6.5], ["Ru", 2.629, 7.464, 6.5], ["Ru", 0.89, 9.834, 6.5], ["Ru", -0.848, 12.204, 6.5], ["Si", -0.041, 14.574, 6.5], ["Si", 0.206, 0.355, 6.5], ["Si", 3.56, 2.725, 6.5], ["Si", 1.821, 5.094, 6.5], ["Si", 0.083, 7.464, 6.5], ["Si", 3.436, 9.834, 6.5], ["Si", 1.698, 12.204, 6.5], ["Si", 1.201, 5.545, 31.379], ["Si", -0.538, 7.915, 31.379], ["Si", 2.816, 10.285, 31.379], ["Si", 1.077, 12.654, 31.379], ["Si", -0.661, 15.024, 31.379], ["Si", 4.678, 0.805, 31.379], ["Si", 2.939, 3.175, 31.379], ["Ru", 3.747, 5.545, 31.379], ["Ru", 2.008, 7.915, 31.379], ["Ru", 0.27, 10.285, 31.379], ["Ru", -1.469, 12.654, 31.379], ["Ru", 1.885, 15.024, 31.379], ["Ru", 2.132, 0.805, 31.379], ["Ru", 0.393, 3.175, 31.379], ["Si", 2.877, 6.73, 33.438], ["Si", 1.139, 9.1, 33.438], ["Si", -0.6, 11.469, 33.438], ["Si", 2.754, 13.839, 33.438], ["Si", 1.016, 16.209, 33.438], ["Si", 1.262, 1.99, 33.438], ["Si", -0.476, 4.36, 33.438], ["Ru", 0.331, 6.73, 33.438], ["Ru", 3.685, 9.1, 33.438], ["Ru", 1.946, 11.469, 33.438], ["Ru", 0.208, 13.839, 33.438], ["Ru", -1.531, 16.209, 33.438], ["Ru", 3.808, 1.99, 33.438], ["Ru", 2.07, 4.36, 33.438], ["N", 5.032, 0.297, 16.561], ["N", 2.535, 1.795, 16.338], ["N", 0.011, 3.321, 16.381], ["N", 2.608, 4.883, 16.344], ["N", 0.161, 6.465, 16.409], ["N", 2.799, 7.985, 16.623], ["N", 0.278, 9.457, 16.647], ["N", 2.937, 10.874, 16.579], ["N", 0.456, 12.421, 16.484], ["N", 2.958, 13.912, 16.633], ["N", 0.356, 15.369, 16.478], ["Ti", -1.291, 15.385, 17.602], ["Ti", 3.265, 0.351, 17.478], ["Ti", 0.816, 1.847, 17.484], ["Ti", 3.431, 3.281, 17.387], ["Ti", 0.855, 4.798, 17.373], ["Ti", 3.478, 6.384, 17.386], ["Ti", 1.065, 7.9, 17.534], ["Ti", 3.701, 9.389, 17.74], ["Ti", 1.178, 10.855, 17.595], ["Ti", -1.295, 12.417, 17.583], ["Ti", 1.287, 13.917, 17.635], ["N", 1.631, 0.326, 18.819], ["N", 4.209, 1.837, 18.744], ["N", 1.721, 3.357, 18.684], ["N", 4.334, 4.875, 18.69], ["N", 1.86, 6.392, 18.76], ["N", -0.612, 7.894, 18.865], ["N", 1.983, 9.425, 18.925], ["N", -0.496, 10.929, 18.918], ["N", 2.09, 12.414, 18.896], ["N", -0.429, 13.912, 18.896], ["N", 2.128, 15.423, 18.865], ["Ti", 0.451, 15.434, 20.101], ["Ti", 5.007, 0.336, 20.008], ["Ti", 2.518, 1.866, 19.98], ["Ti", 0.041, 3.346, 19.942], ["Ti", 2.61, 4.827, 19.896], ["Ti", 0.134, 6.37, 19.94], ["Ti", 2.77, 7.889, 20.082], ["Ti", 0.314, 9.434, 20.159], ["Ti", 2.888, 10.938, 20.145], ["Ti", 0.372, 12.404, 20.125], ["Ti", 2.975, 13.919, 20.136], ["N", 3.316, 0.356, 21.232], ["N", 0.836, 1.864, 21.209], ["N", 3.41, 3.353, 21.148], ["N", 0.942, 4.837, 21.133], ["N", 3.545, 6.364, 21.168], ["N", 1.061, 7.868, 21.264], ["N", 3.677, 9.382, 21.351], ["N", 1.197, 10.912, 21.384], ["N", -1.298, 12.437, 21.369], ["N", 1.264, 13.953, 21.329], ["N", -1.229, 15.455, 21.314], ["Ti", 2.221, 15.537, 22.587], ["Ti", 1.599, 0.431, 22.589], ["Ti", 4.222, 1.868, 22.423], ["Ti", 1.771, 3.351, 22.587], ["Ti", 4.327, 4.878, 22.324], ["Ti", 1.854, 6.35, 22.454], ["Ti", -0.561, 7.869, 22.623], ["Ti", 2.07, 9.45, 22.669], ["Ti", -0.506, 10.989, 22.676], ["Ti", 2.095, 12.434, 22.61], ["Ti", -0.378, 13.942, 22.632], ["N", 4.971, 0.434, 23.558], ["N", 2.536, 1.846, 23.543], ["N", -0.052, 3.352, 23.552], ["N", 2.654, 4.84, 23.394], ["N", 0.138, 6.284, 23.402], ["N", 2.769, 7.787, 23.611], ["N", 0.321, 9.352, 23.69], ["N", 2.916, 10.914, 23.681], ["N", 0.36, 12.42, 23.734], ["N", 2.947, 14.012, 23.599], ["N", 0.495, 15.503, 23.784], ["Si", 0.073, 4.071, 25.14], ["Si", 2.854, 6.996, 25.196], ["Si", 0.525, 8.935, 25.354], ["Si", 2.956, 13.683, 25.306], ["Si", 0.931, 16.217, 25.329], ["Ru", 3.88, 1.9, 25.133], ["Ru", 2.422, 4.543, 25.386], ["Ru", 0.22, 6.525, 25.446], ["Ru", 1.798, 11.52, 25.26], ["Ru", 0.288, 13.77, 25.377], ["Si", 3.065, 3.049, 27.144], ["Si", 1.26, 5.484, 27.347], ["Si", -0.678, 7.876, 27.276], ["Si", 2.939, 10.212, 26.953], ["Si", 1.053, 12.573, 27.326], ["Si", -0.677, 15.019, 27.177], ["Si", 4.937, 0.686, 26.946], ["Ru", 0.465, 3.124, 27.316], ["Ru", 3.761, 5.512, 27.525], ["Ru", 2.007, 7.943, 27.219], ["Ru", 0.266, 10.198, 27.323], ["Ru", -1.482, 12.568, 27.355], ["Ru", 1.994, 15.029, 27.166], ["Ru", 2.231, 0.733, 27.294], ["Si", -0.439, 4.311, 29.337], ["Si", 2.852, 6.734, 29.354], ["Si", 1.138, 9.127, 29.315], ["Si", -0.617, 11.444, 29.334], ["Si", 2.78, 13.814, 29.283], ["Si", 1.059, 16.214, 29.283], ["Si", 1.292, 1.965, 29.32], ["Ru", 2.02, 4.36, 29.412], ["Ru", 0.362, 6.802, 29.371], ["Ru", 3.634, 9.101, 29.34], ["Ru", 1.904, 11.482, 29.382], ["Ru", 0.23, 13.869, 29.297], ["Ru", -1.527, 16.207, 29.304], ["Ru", 3.806, 2.019, 29.358], ["Si", 1.365, 12.275, 14.864], ["Si", 3.04, 10.135, 14.944], ["Si", 0.118, 7.215, 14.799], ["Si", 2.416, 5.249, 14.66], ["Si", 0.025, 0.436, 14.8], ["Si", 0.004, 14.746, 14.792], ["Ru", -0.961, 12.246, 14.555], ["Ru", 0.602, 9.747, 14.602], ["Ru", 2.732, 7.684, 14.567], ["Ru", 1.124, 2.633, 14.78], ["Ru", 2.709, 0.41, 14.601], ["Ru", 2.515, 14.49, 14.582], ["Si", -0.064, 11.031, 12.663], ["Si", 1.7, 8.684, 12.637], ["Si", 3.626, 6.287, 12.728], ["Si", 0.033, 3.953, 13.074], ["Si", 1.908, 1.606, 12.684], ["Si", 1.642, 15.798, 12.691], ["Si", 3.32, 13.412, 12.636], ["Ru", 2.496, 10.998, 12.594], ["Ru", -0.784, 8.64, 12.468], ["Ru", 0.954, 6.235, 12.774], ["Ru", 2.702, 3.973, 12.683], ["Ru", 4.462, 1.593, 12.628], ["Ru", -0.905, 15.778, 12.62], ["Ru", 0.788, 13.389, 12.584], ["Si", 3.403, 9.835, 10.6], ["Si", 0.103, 7.444, 10.602], ["Si", 1.833, 5.06, 10.666], ["Si", 3.593, 2.744, 10.645], ["Si", 0.198, 0.4, 10.66], ["Si", -0.059, 14.603, 10.622], ["Si", 1.666, 12.213, 10.615], ["Ru", 0.895, 9.842, 10.53], ["Ru", 2.584, 7.416, 10.587], ["Ru", 4.397, 5.105, 10.621], ["Ru", 1.057, 2.727, 10.581], ["Ru", 2.769, 0.366, 10.6], ["Ru", 2.5, 14.583, 10.581], ["Ru", -0.878, 12.199, 10.577]]}, "run_times": ["r²SCAN relaxation of a bulk crystal, in our DFT code (2 atoms): 7 s on 16 vCPUs (AMD EPYC).", "r²SCAN relaxation of a bulk crystal, in our DFT code (2 atoms): 5 s on 8 vCPUs (AMD EPYC).", "r²SCAN relaxation of the bulk crystals on their common plane lattice, in our DFT code (2 atoms): 144 s on 16 vCPUs (Intel Xeon).", "search for the stack's forms with the learned potentials PET-MAD-XS and PET-MAD, 2 runs (213 atoms): 1,840 to 3,711 s each on 16 vCPUs (AMD EPYC, Intel Xeon).", "r²SCAN relaxation of the stack, in our DFT code, 7 runs (211 to 217 atoms): 52 to 157 s each on one H100.", "r²SCAN single point of a strained bulk crystal, in our DFT code (2 atoms): 57 s on 16 vCPUs (AMD EPYC).", "r²SCAN single point, in our DFT code, 4 runs (143 to 213 atoms): 64 to 120 s each on one H100.", "r²SCAN relaxation of one of the parted halves, in our DFT code, 2 runs (70 atoms): 105 to 180 s each on 16 vCPUs (Intel Xeon).", "r²SCAN single point, in our DFT code, 2 runs (70 atoms): 1,141 to 1,180 s each on 16 vCPUs (AMD EPYC, Intel Xeon).", "PBEsol relaxation of a bulk crystal, in our DFT code (2 atoms): 17 s on 16 vCPUs (Intel Xeon).", "PBEsol single point, in our DFT code, 2 runs (70 atoms): 544 to 653 s each on 16 vCPUs (AMD EPYC, Intel Xeon).", "RPBE relaxation of a bulk crystal, in our DFT code (2 atoms): 20 s on 16 vCPUs (Intel Xeon).", "RPBE single point, in our DFT code, 2 runs (70 atoms): 551 to 640 s each on 16 vCPUs (AMD EPYC, Intel Xeon).", "r²SCAN relaxation of one of the parted halves, in our DFT code, 2 runs (143 to 145 atoms): 20 s each on one H100.", "PBEsol single point, in our DFT code, 3 runs (143 to 211 atoms): 35 to 58 s each on one H100.", "RPBE single point, in our DFT code, 3 runs (143 to 211 atoms): 38 to 61 s each on one H100.", "PBEsol single point of a strained bulk crystal, in our DFT code (2 atoms): 98 s on 16 vCPUs (Intel Xeon).", "RPBE single point of a strained bulk crystal, in our DFT code (2 atoms): 97 s on 16 vCPUs (Intel Xeon).", "r²SCAN transmission in our DFT code, 3 runs (351 to 353 atoms): 212 to 1,490 s each on one H100.", "PBEsol transmission in our DFT code (351 atoms): 176 s on one H100.", "LAK transmission in our DFT code, 2 runs (351 atoms): 235 to 1,251 s each on one H100."]}